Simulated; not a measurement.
{"film": "amorphous Ga₂O₃", "defect": "an oxygen vacancy", "method": "Plane-wave PAW DFT in VASP 6.6.1, with the potentials In_d, Ga_d_GW, Zn, O and H, at 450 eV, in a periodic amorphous cell of about 72 metal atoms, made self-consistent at the one k-point (¼, ¼, ¼). Each run begins with a rough one in PBEsol, which in a charged cell gives a BRMIX warning, as it starts from neutral atoms. Every run is a single point at a structure that r²SCAN relaxed in our DFT code, in a cell that a learned potential had quenched. A defect's structure is a minimum from a search about one site. It needn't be the lowest there, nor its charge the stable one. The cell has one defect for about 100 O, and a uniform background cancels any charge. Its O are matched to the perfect film's by the least movement, which also names any vacant site, and a distance from the defect is from the nearest of that site and its H. r²SCAN and LAK are meta-GGAs, and HSE06 is a screened hybrid. A quadrupole coupling, as NMR sees it, is C_Q = eQV_zz/h, where V_zz is the largest principal value in size of the electric field gradient at the nucleus, with the atoms at rest and no spin. η is that tensor's asymmetry, from 0 to 1, and near 1 the sign of C_Q means little. Q is 2.85783 for ²H, −25.58 for ¹⁷O, 772 for ¹¹⁵In, 107 for ⁷¹Ga and 122 for ⁶⁷Zn, in mb (Pyykkö, Mol. Phys. 116, 1328, 2018), the last good to 8%. The cores are frozen, so their polarisation is left out. The atoms described are any H, any hydroxyl's O, the nearest metal to any H on metal and, where electrons are trapped, the nearby metal or pair of metals whose spheres gain most s electrons in r²SCAN. Beside an H, those must also match the metals that hold the electrons in our DFT code. If that leaves no O or no metal, the most changed one is added, which is that within 4 Å whose 1s level the defect moves most, up or down. In, Ga and Zn count as bonded to O within 2.65, 2.35 and 2.5 Å, and to H within 2.45, 2.2 and 2.25, and H to O within 1.3.", "film's_making": "The film is modelled by 8 cubic, periodic and stoichiometric cells of 180 atoms, with no surface and no hydrogen of their own. A learned potential cooled each from a melt, at 10 K/ps from 1,900 to 700 K, at no pressure. r²SCAN relaxed the cells to zero pressure, though a cube keeps a shear stress of about 1 GPa, and aged them: it put a vacancy (neutral, and +2) or a proton at each O, or a hydride beside each metal atom, relaxed, undid that and relaxed again, and kept any form that was over 0.04 eV lower with no O–O or metal–metal bond. A wider search can still find lower ones. A sputtered or ALD film isn't made so, and its structure may differ.", "known_errors": "Against PySCF's r²SCAN with all electrons in 11 small molecules, the gradients at In, Ga and Zn were on average 10 to 12% too small with the usual potentials, and 2 to 4% with semicore ones, which free the next s and p shells. With either they were about 4% too small at O, and 3% too large at H. In four cells of amorphous InGaZnO₄, semicore potentials raised In's by 10%, Ga's by 9% and Zn's by 4%. No value here is corrected for that. In five defects' cells with the usual potentials, a cutoff of 600 eV or four k-points moved an element's in r²SCAN by under 1% on average. No larger cell was tried, and no second code has repeated a film.", "lab_check": "Against seven measured couplings of Zn, Ga and O in crystalline oxides and hydroxides, r²SCAN's median miss was 20%, which misses our bar of 15%, LAK's 20% and HSE06's 18%. r²SCAN's were 20 to 26% too small at three Ga, 43% at the one Zn, and up to 17% too large at three O. With semicore potentials, which we tried afterwards, its median miss was 18%. We found none at In or H, or in a film.", "series": "Quadrupole couplings: oxygen vacancies in amorphous Ga₂O₃", "cell": {"name": "cell 8, site 83", "atoms_with_no_defect": "Ga72 O108", "side_Å": 12.96, "film's_density_g/cm³": 5.26}, "charge": "0", "metals_about_the_vacant_site_in_the_perfect_film": "Ga3", "atoms_within_4_Å_of_the_defect_or_described_below,_by_their_numbers_in_this_cell,_xyz_in_Å": "the vacant site: 0.00 0.00 0.00; Ga 10: 0.65 0.81 0.94; Ga 55: 0.66 0.18 -1.40; O 159: -0.21 -0.57 2.07; Ga 59: -1.11 -1.75 0.97; O 100: -0.45 2.27 1.36; O 81: 0.17 -2.71 0.04; O 148: 2.06 -1.12 -1.37; O 142: -0.54 -0.54 -2.67; O 146: -2.66 -0.91 0.38; O 162: 2.58 0.87 1.07; O 173: 0.40 1.79 -2.37; Ga 23: 2.02 -2.38 -0.02; Ga 4: -2.13 2.82 0.69; Ga 19: -3.34 -0.38 -1.32; O 93: -2.75 1.14 -2.07; Ga 67: -1.24 1.33 -3.18; O 161: 2.93 1.83 -1.76; O 129: 3.03 -2.03 1.45; Ga 71: -0.90 -0.57 3.78", "nuclei": [{"nucleus": "¹⁷O of atom 159", "is": "the most changed O within 4 Å", "neighbours_(and_how_many_O_each_metal_has)": "Ga at 1.84 Å (4 O), Ga at 1.86 Å (4 O), Ga at 1.98 Å (3 O)", "from_the_defect_Å": 2.16, "in_the_perfect_film": "Ga at 1.79 Å (4 O), Ga at 1.86 Å (5 O), Ga at 1.95 Å (5 O)", "moved_from_there_Å": 0.28, "in_the_perfect_film_in_r²SCAN": {"C_Q_MHz": 5.07, "η": 0.3}, "C_Q_MHz": {"r²SCAN": 6.32, "LAK": 5.92, "HSE06": 6.5}, "η": {"r²SCAN": 0.26, "LAK": 0.25, "HSE06": 0.25}}, {"nucleus": "⁷¹Ga of atom 10", "is": "a metal with a share of the trapped electrons", "neighbours": "O at 1.87, 1.94 and 1.98 Å; nearest metal Ga at 2.43 Å", "from_the_defect_Å": 1.41, "in_the_perfect_film": "O at 1.87, 1.91, 1.95, 1.96 and 2.04 Å; nearest metal Ga at 2.87 Å", "moved_from_there_Å": 0.6, "s_electrons_gained_in_r²SCAN": 0.13, "in_the_perfect_film_in_r²SCAN": {"C_Q_MHz": 8.1, "η": 0.96}, "C_Q_MHz": {"r²SCAN": 18.1, "LAK": 18.8, "HSE06": 18.9}, "η": {"r²SCAN": 0.93, "LAK": 0.92, "HSE06": 0.9}}, {"nucleus": "⁷¹Ga of atom 55", "is": "a metal with a share of the trapped electrons", "neighbours": "O at 1.89, 1.90 and 1.91 Å; nearest metal Ga at 2.43 Å", "from_the_defect_Å": 1.56, "in_the_perfect_film": "O at 1.82, 1.85, 1.85 and 1.87 Å; nearest metal Ga at 2.82 Å", "moved_from_there_Å": 0.28, "s_electrons_gained_in_r²SCAN": 0.1, "in_the_perfect_film_in_r²SCAN": {"C_Q_MHz": 20.1, "η": 0.93}, "C_Q_MHz": {"r²SCAN": 28.3, "LAK": 28.9, "HSE06": 29.1}, "η": {"r²SCAN": 0.61, "LAK": 0.67, "HSE06": 0.64}}], "other_atoms_within_4_Å": {"columns": "the atom (and its neighbours), its distance from the defect in Å, C_Q in MHz in the perfect film in r²SCAN, the same here in r²SCAN, LAK and HSE06, and η here in r²SCAN", "rows": ["Ga 59 (4 O, was 5 O) 2.29 9.4 19.2 19.2 19.7 0.52", "O 100 (Ga3) 2.68 5.86 5.79 5.36 6.02 0.46", "O 81 (Ga3) 2.71 5.40 5.70 5.34 5.88 0.07", "O 148 (Ga3) 2.72 5.14 5.11 4.74 5.30 0.09", "O 142 (Ga3) 2.78 4.92 4.91 4.63 5.07 0.80", "O 146 (Ga3) 2.83 6.38 6.39 5.96 6.60 0.26", "O 162 (Ga3) 2.93 6.12 6.38 6.06 6.54 0.64", "O 173 (Ga3) 3.00 5.13 4.89 4.55 5.10 0.40", "Ga 23 (4 O) 3.12 -12.1 -14.2 -14.2 -14.9 0.82", "Ga 4 (4 O) 3.60 18.4 17.3 17.4 18.2 0.96", "Ga 19 (4 O) 3.61 19.3 17.9 17.9 18.5 0.76", "O 93 (Ga3) 3.63 4.98 4.69 4.35 4.89 0.60", "Ga 67 (5 O) 3.67 9.2 9.1 9.1 9.5 0.79", "O 161 (Ga3) 3.88 5.56 6.23 5.99 6.35 0.15", "O 129 (Ga3) 3.93 5.35 5.45 5.01 5.66 0.70", "Ga 71 (4 O) 3.93 25.5 -25.2 -25.3 -26.3 0.96"]}, "run_times": ["r²SCAN ground state, with core levels and field gradients, in VASP, 2 runs (179 to 180 atoms): 566 to 736 s each on 16 vCPUs (AMD EPYC).", "LAK ground state, with core levels and field gradients, in VASP (179 atoms): 688 s on 16 vCPUs (AMD EPYC).", "HSE06 ground state, with core levels and field gradients, in VASP (179 atoms): 3,824 s on 16 vCPUs (AMD EPYC)."]}